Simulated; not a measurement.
{"reaction": "BHCl2 → BHCl + Cl", "what": "Loss of Cl from dichloroborane as a radical, in the gas", "about": "Each species is calculated as one uncharged molecule in vacuum, in its lowest form found, whatever its form in a real solid, liquid or vapour. Molecules are chosen to fill series, and some have never been made.", "series": ["Loss of Cl from MHCl2 as a radical, in the gas", "Loss of X from BHX2 as a radical, in the gas", "Loss of Cl from BCl2Z as a radical, in the gas", "Loss of Cl from BClₙH₃₋ₙ as a radical, in the gas"], "method": {"program": "The DFT code, in Gaussian basis sets, with all electrons and scalar relativity (X2C).", "structures": "Shapes, conformers and spins were searched with the learned potential OrbMol-v2. The lowest few of each spin were then relaxed in PBE0-D3(BJ), which also gave the harmonic vibrations. That used x2c-TZVPPall on C and H, and the energies' basis on other atoms.", "energies": "Single points on those structures, each with a search for lower electronic states, in x2c-TZVPPall (quadruple zeta from K on) with added diffuse functions, and with no counterpoise correction. Open shells are unrestricted, and so is a singlet where that lowers it. Each species has the spin that is lowest in ωB97M-V, which is the main method. ωB97M(2) is a double hybrid.", "CCSD(T)": "On restricted Hartree–Fock orbitals, in x2c-TZVPPall, plus MP2's change on going to x2c-QZVPPall with added diffuse functions. Hf to Hg instead have cc-pwCVTZ-PP and cc-pwCVQZ-PP, with core potentials. The valence is correlated, with any shells just under it, and the rest is frozen. It isn't extrapolated to a complete basis.", "thermal_terms": "An ideal gas at 1 bar, of rigid rotors with PBE0-D3(BJ)'s unscaled harmonic vibrations. The entropy of modes under about 100 cm⁻¹ is damped by Grimme's formula. Only one conformer counts, so entropies and free energies of floppy molecules are rough. All the methods share these terms, and the spin–orbit shift.", "charges_and_bond_orders": "Intrinsic charges and spin populations come from the DFT code's own form of intrinsic atomic orbitals, and bond orders are Wiberg–Mayer indices in similar orbitals.", "spin_orbit_coupling": "Only degenerate radicals' first-order lowering is counted, from their PBE0 orbitals, or for a free atom from the DFT code's built-in PBE atom."}, "check_against_measurements": "This reaction counts as unchecked, as the check had too few cases like it. On 36 measured main-group bond enthalpies (nearly all to H, halogens or alkyls, and none of them to Ga or In), ωB97M-V is off by a mean of 10 kJ/mol (3.1%), and passes the marks that were set beforehand.", "check_of_the_search": "Of 139 random reactions that were searched again, with 2.5 times the effort and other random starts, 0 of 263 species and 2 of 32 saddles came out over 4 kJ/mol lower. The largest fall in a barrier was 41 kJ/mol (13%). The reaction enthalpies moved by a mean of 0.1 kJ/mol (0.04%). That leaves out 1 whose repeat hadn't ended.", "products_less_reactants": {"enthalpy_at_298_K_kJ_per_mol": {"ωB97M-V": 517.1, "PBE0-D3(BJ)": 504.6, "r²SCAN-D4": 498.5, "ωB97M(2)": 511.5, "CCSD(T)": 502.8}, "agreement": "The 5 values agree on its sign. They span 19 kJ/mol, or 4% of ωB97M-V's.", "its_parts_kJ_per_mol": {"ωB97M-V electronic energy": 528.7, "spin–orbit shift": -3.7, "PBE0-D3(BJ) zero-point energy": -12.8, "heating to 298 K": 4.8}, "PBE0-D3(BJ)_entropy_at_298_K_J_per_mol_K": 137, "ωB97M-V_Gibbs_energy_at_1_bar_kJ_per_mol": {"298 K": 476, "500 K": 448, "700 K": 420}, "D3(BJ)_dispersion's_part_of_PBE0's_value_kJ_per_mol": 3.7}, "the_broken_bond_in_PBE0-D3(BJ)": {"ligand": "Cl", "distances_Å": {"B–Cl": 1.734}, "bond_order": 1.27, "relaxed_force_constant_N_per_m": 369, "ligand's_intrinsic_charge_e": -0.05, "ligand's_Bader_charge_e": -0.7, "electronic_energy_to_part_the_unrelaxed_fragments_kJ_per_mol": 517, "their_relaxation_afterwards_kJ_per_mol": {"the rest": -1, "the ligand": 0}}, "ceilings_on_the_rate": {"method": "A rough ceiling, as no path was searched: the equilibrium constant, times the rate at which the two products would rejoin if every collision of hard spheres 5 Å across did so, and at most kT/h. A barrier to rejoining, a change of spin or the need to line up makes the real rate lower, perhaps by powers of ten. It's the forward rate alone, in the high-pressure limit, so a small molecule at a reactor's pressure can be far slower, and a surface far faster. The rates aren't checked against measurements, and an error of 10 kJ/mol changes one 8-fold at 300 °C. The methods share their entropies, whose error can be tenfold too, and isn't in the spread.", "200 °C": {"log10_of_the_rate_per_s": {"ωB97M-V": -40.0, "PBE0-D3(BJ)": -38.6, "r²SCAN-D4": -37.9, "ωB97M(2)": -39.4, "CCSD(T)": -38.4}, "spread_across_methods_in_powers_of_ten": 2.1, "in_ωB97M-V": {"set_by": "the products' parting", "ΔH_kJ_per_mol": 518, "log10_of_the_prefactor_of_exp(−ΔH/RT)_per_s": 17.3}}, "300 °C": {"log10_of_the_rate_per_s": {"ωB97M-V": -30.0, "PBE0-D3(BJ)": -28.9, "r²SCAN-D4": -28.3, "ωB97M(2)": -29.5, "CCSD(T)": -28.7}, "spread_across_methods_in_powers_of_ten": 1.7, "in_ωB97M-V": {"set_by": "the products' parting", "ΔH_kJ_per_mol": 519, "log10_of_the_prefactor_of_exp(−ΔH/RT)_per_s": 17.3}}, "400 °C": {"log10_of_the_rate_per_s": {"ωB97M-V": -23.0, "PBE0-D3(BJ)": -22.1, "r²SCAN-D4": -21.6, "ωB97M(2)": -22.6, "CCSD(T)": -21.9}, "spread_across_methods_in_powers_of_ten": 1.4, "in_ωB97M-V": {"set_by": "the products' parting", "ΔH_kJ_per_mol": 519, "log10_of_the_prefactor_of_exp(−ΔH/RT)_per_s": 17.3}}}, "species": [{"species": "BHCl2", "name": "dichloroborane", "formula": "HBCl2", "spin": "singlet", "starts_relaxed": {"by the learned potential": 16, "by DFT, until clearly higher": 3}, "in_PBE0-D3(BJ)": {"bonds_to_the_centre": [{"ligand": "H", "count": 1, "distances_Å": {"B–H": 1.186}, "bond_order": 0.95, "relaxed_force_constant_N_per_m": 395, "ligand's_intrinsic_charge_e": 0.03}, {"ligand": "Cl", "count": 2, "distances_Å": {"B–Cl": 1.734}, "bond_order": 1.27, "relaxed_force_constant_N_per_m": 369, "ligand's_intrinsic_charge_e": -0.05}], "angles_degrees": {"Cl–B–Cl": [121], "Cl–B–H": [120]}, "centre's_charge_e": {"intrinsic": 0.07, "Bader": 2.01}, "dipole_moment_D": 0.47, "highest_filled_level_eV": -9.27, "orbital_gap_eV": 7.47, "zero_point_energy_kJ_per_mol": 39.0, "entropy_at_298_K_J_per_mol_K": 268, "strongest_harmonic_infrared_bands_[cm⁻¹,km/mol]": [[745, 27], [783, 9], [911, 177], [1095, 256], [2697, 69]], "atoms_Å": "B 0.000 0.000 0.000; H -0.209 -0.085 -1.164; Cl 1.224 1.085 0.574; Cl -0.923 -0.961 1.110"}}, {"species": "BHCl", "name": "chlorohydridoboron", "formula": "HBCl", "spin": "doublet", "⟨S²⟩_in_ωB97M-V": 0.752, "starts_relaxed": {"by the learned potential": 8, "by DFT, until clearly higher": 3}, "in_PBE0-D3(BJ)": {"bonds_to_the_centre": [{"ligand": "H", "count": 1, "distances_Å": {"B–H": 1.193}, "bond_order": 0.98, "relaxed_force_constant_N_per_m": 377, "ligand's_intrinsic_charge_e": 0.03}, {"ligand": "Cl", "count": 1, "distances_Å": {"B–Cl": 1.709}, "bond_order": 1.47, "relaxed_force_constant_N_per_m": 396, "ligand's_intrinsic_charge_e": 0.0}], "angles_degrees": {"Cl–B–H": [124]}, "centre's_charge_e": {"intrinsic": -0.04, "Bader": 1.33}, "centre's_intrinsic_spin_population": 0.92, "dipole_moment_D": 0.5, "highest_filled_level_eV": -6.15, "orbital_gap_eV": 4.04, "zero_point_energy_kJ_per_mol": 26.3, "entropy_at_298_K_J_per_mol_K": 240, "strongest_harmonic_infrared_bands_[cm⁻¹,km/mol]": [[843, 27], [908, 90], [2638, 80]], "atoms_Å": "B 0.000 0.000 0.000; H -1.122 -0.253 0.318; Cl 0.935 -0.987 -1.035"}}, {"species": "Cl", "name": "chlorine atom", "formula": "Cl", "smiles": "[Cl]", "spin": "doublet", "⟨S²⟩_in_ωB97M-V": 0.752}], "run_times": ["search over shapes, conformers and spins, with the learned potential OrbMol-v2, 2 runs (3 to 4 atoms): 17 to 22 s each on 4 vCPUs (AMD EPYC).", "PBE0-D3(BJ) relaxations and vibrations, in the DFT code, 3 runs (1 to 4 atoms): 5 to 49 s each on 4 vCPUs (AMD EPYC, Intel Xeon).", "single points in four functionals, with PBE0's charges and bond orders, in the DFT code, 3 runs (1 to 4 atoms): 7 to 29 s each on 4 vCPUs (AMD EPYC, Intel Xeon).", "CCSD(T) in a triple-zeta basis, and MP2 in a quadruple-zeta one, in the DFT code, 3 runs (1 to 4 atoms): 4 to 15 s each on 4 vCPUs (AMD EPYC).", "PBE0-D3(BJ) single points of the two unrelaxed fragments, in the DFT code (3 atoms): 5 s on 4 vCPUs (AMD EPYC)."]}